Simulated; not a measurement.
{"material": "amorphous SiO₂/largely crystalline HfO₂ with an oxide layer of 75% Al and 25% Nb", "family": "dipole layers between amorphous silica and largely crystalline hafnia", "design": {"dopant": "Nb", "codopant": "Al", "share": 75}, "added_cations_1e14_per_cm2": {"Al": 5.44, "Nb": 1.81}, "method": "Learned potentials made this structure. NEP89 quenched the two films, and PET-MAD relaxed them, and then, with every mass set to 25 u, melted the middle of the stack at 5000 K, held it at 3200 K for 4.5 ps, cooled it to 1400 K in 9 ps and then to 100 K, and relaxed it. r²SCAN at 500 eV (PAW, Γ point, dipole correction) then relaxed it for up to 12 steps, towards 0.12 eV/Å. Atoms tagged 0 stayed where the potentials put them, and those tagged 2 moved as one body. The undoped stacks' and crystalline oxides' values were calculated beforehand in the DFT code, with the same PAW files. A threshold shift is the vacuum step of a blank, which is the same stack with a layer of HfO₂, less this stack's.", "check_against_measurements": "This method missed its check: for six elements, differences between mean shifts were 0.32 V off, where 0.25 was allowed and predicting no change gives 0.44. That supports a large change's direction, and not its size. The other quantities are unchecked. Measured with Al alone, in other stacks: +40 mV for each 10¹⁴/cm² (Suarez-Segovia et al., IEEE Electron Device Letters), and +0.12 V for 0.56 nm of its oxide (Zheng et al., IEEE Transactions on Electron Devices, 2022). No measured shift was compared for Nb.", "limits": "There is no silicon channel, gate metal or fixed charge, and the layer was put at the interface by hand. The potentials have no explicit long-range electrostatics. PET-MAD's energies favour large dipoles more than r²SCAN's do, so it probably exaggerates differences between layers. The slab's free faces can set its gap. The melt's height is fixed by an assumed volume for each oxide, which the added thickness mostly repeats.", "note": "This is one small glass. Its step scatters from glass to glass by 0.6 to 1.2 V, depending on the layer, so only the mean of many is a prediction. A state's shares are as the DFT code divides it among the atoms, and another division would give other shares.", "zero_of_the_shifts": "The blank only adds HfO₂ to HfO₂, which should shift nothing, yet its vacuum step lies 0.26 ± 0.05 V from that of the stack with no layer, for an unknown cause. So the zero of these shifts is unsure by about that much, and those from the blank were mostly more negative than the measured ones.", "threshold_shift_of_all_cells_V": {"mean": 0.291, "standard_error": 0.074, "cells": 128, "mean_from_the_stack_with_no_layer": 0.556}, "r2SCAN": {"vacuum_step_hafnia_less_silica_eV": -0.987, "slab_gap_eV": 3.092, "highest_filled_state_shares": {"O": 0.96, "Si": 0.0, "Hf": 0.04, "Nb": 0.0, "Al": 0.0}, "lowest_empty_state_shares": {"O": 0.29, "Si": 0.01, "Hf": 0.03, "Nb": 0.65, "Al": 0.01}, "threshold_shift_V": -0.64, "largest_force_left_eV_per_angstrom": 0.092, "dopants": {"Al": {"effective_coordination_number": 3.92, "oxygen_bond_angstrom": 1.775, "share_of_its_oxygens_on_Si": 0.45, "share_of_its_oxygens_on_Hf": 0.5}, "Nb": {"effective_coordination_number": 4.35, "oxygen_bond_angstrom": 1.902, "share_of_its_oxygens_on_Si": 0.11, "share_of_its_oxygens_on_Hf": 0.56}}, "Si_O_Si_bridges": 39, "oxygens_on_one_Si": 18, "O_O_bonds": 0}, "structure_from_the_learned_potentials": {"cell_angstrom": [10.5, 10.5, 29.0], "elements": "O O O Si O Si Si Si O O O O O O Si O Si Si O O O O O O Si O Si O O Si Si Si O Si O O O Si Si O O O O O O O O Si O O O Si O Si O O O O O O Si O Si O Si O Si O Si O Si O O O O O O O Hf O O O O O O Hf Hf Hf O Hf O Hf O O Hf O O O O O O O O O O Hf O O Hf O O O O Hf O Hf Hf O O O O Hf O Hf O O Hf O O O Hf Hf O O Hf Hf Hf Hf O Hf Hf O O Hf Nb Nb O O Al Al O Al O O O O O Al O O O O Al O O Al", "tags": "1010001111111110011110001100010101011111001110111010111000000010011100001121121121221222111112221212112112221122111122222121122111112122222122211111111111111111111111", "positions_angstrom": [[5.588, 7.893, 11.466], [4.009, 0.845, 5.787], [1.302, 1.024, 12.123], [4.506, 9.771, 5.902], [3.148, 3.468, 6.254], [2.521, 4.906, 6.851], [3.347, 5.032, 9.81], [8.961, 3.011, 9.357], [3.808, 9.613, 12.022], [10.134, 6.65, 11.411], [9.18, 0.842, 12.23], [2.182, 9.265, 14.293], [1.977, 5.618, 10.423], [8.298, 8.375, 12.49], [5.811, 1.692, 11.983], [4.399, 2.02, 8.147], [7.486, 9.611, 6.093], [4.088, 2.11, 9.707], [7.582, 8.836, 15.31], [3.245, 0.906, 10.278], [6.291, 0.063, 12.124], [7.993, 0.663, 5.952], [10.472, 0.589, 6.336], [8.596, 8.468, 5.679], [5.306, 9.456, 11.329], [7.528, 6.536, 10.573], [9.773, 7.464, 6.235], [3.448, 8.718, 5.191], [9.188, 4.302, 8.364], [7.228, 5.902, 16.224], [3.411, 1.947, 6.849], [9.613, 4.145, 13.635], [0.634, 7.739, 5.345], [10.43, 1.814, 11.862], [2.069, 1.305, 7.508], [8.608, 6.109, 15.495], [2.069, 7.299, 12.351], [8.744, 7.5, 11.205], [1.219, 6.904, 11.073], [7.75, 3.616, 10.336], [2.666, 6.396, 6.143], [0.243, 10.16, 8.732], [9.086, 8.592, 10.04], [3.355, 3.469, 10.182], [3.597, 4.911, 13.741], [9.349, 5.873, 6.162], [5.635, 9.852, 9.809], [9.022, 9.247, 15.983], [1.197, 8.061, 9.928], [8.902, 1.745, 8.23], [5.529, 2.073, 10.472], [9.834, 4.478, 6.876], [4.74, 5.674, 10.357], [7.332, 4.152, 11.862], [10.126, 2.492, 10.387], [1.863, 9.152, 7.031], [10.144, 7.732, 7.812], [6.03, 9.548, 5.32], [9.42, 3.087, 6.07], [0.948, 4.583, 7.025], [9.185, 1.55, 6.63], [3.348, 5.159, 8.208], [5.922, 6.776, 10.316], [7.209, 9.273, 7.656], [2.166, 7.961, 5.916], [6.886, 2.707, 12.564], [10.414, 8.637, 9.124], [6.142, 5.133, 12.408], [1.078, 0.036, 7.392], [4.611, 9.432, 7.5], [5.838, 8.989, 8.454], [5.655, 7.423, 8.842], [3.383, 9.79, 19.305], [8.674, 4.786, 12.502], [1.657, 4.223, 23.757], [4.767, 10.085, 14.938], [10.381, 5.709, 17.533], [4.096, 0.714, 23.807], [6.829, 2.354, 19.703], [6.468, 2.181, 17.756], [1.692, 2.476, 21.8], [6.981, 6.903, 17.482], [1.656, 0.723, 23.753], [6.909, 7.717, 23.758], [0.533, 0.339, 19.895], [5.534, 4.217, 22.284], [0.285, 4.22, 22.281], [8.202, 5.966, 23.381], [5.176, 2.662, 15.59], [8.186, 10.164, 13.418], [5.618, 7.707, 20.079], [1.76, 8.911, 16.114], [10.271, 8.132, 15.977], [4.099, 4.216, 23.808], [5.533, 0.715, 22.285], [9.346, 0.719, 23.809], [5.981, 6.208, 15.213], [1.694, 9.468, 21.799], [3.25, 4.559, 16.461], [9.349, 4.218, 23.807], [8.516, 5.891, 19.467], [1.717, 7.971, 18.077], [9.665, 2.471, 21.991], [5.744, 0.768, 20.166], [2.086, 5.217, 18.996], [8.2, 9.466, 23.383], [9.67, 9.471, 21.994], [4.417, 2.466, 21.994], [9.866, 0.913, 18.349], [6.058, 4.197, 19.962], [6.944, 5.968, 21.798], [9.668, 5.968, 21.988], [9.51, 1.957, 16.584], [7.61, 2.467, 15.96], [7.003, 1.057, 14.61], [2.01, 3.291, 19.491], [8.199, 2.468, 23.384], [4.418, 9.465, 21.991], [6.945, 9.462, 21.8], [6.908, 4.22, 23.754], [1.658, 7.716, 23.751], [5.284, 9.542, 19.295], [1.694, 5.964, 21.795], [5.501, 8.486, 15.753], [4.789, 5.638, 18.136], [4.419, 5.966, 21.991], [0.282, 0.721, 22.284], [6.979, 4.374, 16.796], [1.175, 0.211, 16.771], [5.799, 9.487, 17.485], [2.968, 6.34, 17.547], [1.599, 9.188, 19.69], [9.35, 7.716, 23.804], [8.676, 1.892, 19.462], [0.285, 7.717, 22.279], [5.537, 7.715, 22.284], [2.949, 5.965, 23.38], [2.948, 2.467, 23.382], [4.098, 7.715, 23.808], [6.504, 6.094, 19.31], [2.95, 9.464, 23.382], [6.942, 2.466, 21.801], [6.905, 0.716, 23.754], [4.955, 3.651, 17.352], [10.339, 5.869, 19.354], [2.201, 4.645, 14.871], [0.989, 2.437, 18.06], [4.431, 1.592, 12.924], [5.15, 5.908, 13.649], [2.954, 0.724, 11.955], [0.219, 5.134, 14.389], [3.134, 8.349, 13.186], [1.707, 6.402, 15.783], [0.156, 4.164, 20.174], [0.048, 3.055, 12.918], [3.679, 7.997, 16.547], [0.3, 7.618, 20.161], [10.291, 6.318, 15.84], [4.532, 7.557, 13.843], [3.782, 2.871, 18.745], [8.963, 9.855, 17.49], [1.683, 2.859, 15.152], [5.186, 1.21, 14.635], [9.55, 10.282, 14.834], [8.604, 3.518, 14.698], [0.827, 1.914, 16.327]]}, "structure_after_r2SCAN": {"cell_angstrom": [10.5, 10.5, 29.0], "elements": "O O O Si O Si Si Si O O O O O O Si O Si Si O O O O O O Si O Si O O Si Si Si O Si O O O Si Si O O O O O O O O Si O O O Si O Si O O O O O O Si O Si O Si O Si O Si O Si O O O O O O O Hf O O O O O O Hf Hf Hf O Hf O Hf O O Hf O O O O O O O O O O Hf O O Hf O O O O Hf O Hf Hf O O O O Hf O Hf O O Hf O O O Hf Hf O O Hf Hf Hf Hf O Hf Hf O O Hf Nb Nb O O Al Al O Al O O O O O Al O O O O Al O O Al", "tags": "1010001111111110011110001100010101011111001110111010111000000010011100001121121121221222111112221212112112221122111122222121122111112122222122211111111111111111111111", "positions_angstrom": [[5.653, 7.762, 11.458], [4.009, 0.845, 5.787], [1.318, 0.739, 12.03], [4.506, 9.771, 5.902], [3.148, 3.468, 6.254], [2.521, 4.906, 6.851], [3.37, 4.956, 9.798], [9.001, 2.977, 9.363], [3.831, 9.406, 12.049], [10.138, 6.487, 11.317], [9.232, 0.616, 12.229], [2.249, 8.811, 14.436], [1.99, 5.532, 10.382], [8.316, 8.144, 12.47], [5.838, 1.503, 12.012], [4.399, 2.02, 8.147], [7.486, 9.611, 6.093], [4.12, 2.039, 9.722], [7.584, 8.318, 15.358], [3.314, 0.797, 10.273], [6.332, -0.118, 12.124], [7.993, 0.663, 5.952], [10.472, 0.589, 6.336], [8.596, 8.468, 5.679], [5.327, 9.305, 11.337], [7.544, 6.401, 10.507], [9.773, 7.464, 6.235], [3.448, 8.718, 5.191], [9.188, 4.302, 8.364], [7.232, 5.377, 16.319], [3.411, 1.947, 6.849], [9.658, 3.748, 13.709], [0.634, 7.739, 5.345], [10.471, 1.588, 11.804], [2.069, 1.305, 7.508], [8.615, 5.565, 15.583], [2.061, 7.186, 12.308], [8.76, 7.349, 11.139], [1.221, 6.807, 11.026], [7.802, 3.513, 10.381], [2.666, 6.396, 6.143], [0.243, 10.16, 8.732], [9.091, 8.518, 10.042], [3.37, 3.394, 10.176], [3.624, 4.485, 13.837], [9.349, 5.873, 6.162], [5.618, 9.793, 9.834], [9.048, 8.686, 15.975], [1.195, 8.013, 9.924], [8.902, 1.745, 8.23], [5.544, 1.996, 10.528], [9.834, 4.478, 6.876], [4.781, 5.576, 10.327], [7.374, 3.928, 11.934], [10.144, 2.354, 10.373], [1.863, 9.152, 7.031], [10.144, 7.732, 7.812], [6.03, 9.548, 5.32], [9.42, 3.087, 6.07], [0.948, 4.583, 7.025], [9.185, 1.55, 6.63], [3.348, 5.159, 8.208], [5.949, 6.687, 10.267], [7.209, 9.273, 7.656], [2.166, 7.961, 5.916], [6.956, 2.461, 12.604], [10.422, 8.624, 9.13], [6.161, 4.877, 12.436], [1.078, 0.036, 7.392], [4.611, 9.432, 7.5], [5.838, 8.989, 8.454], [5.655, 7.423, 8.842], [3.475, 8.888, 19.444], [8.702, 4.506, 12.657], [1.733, 3.422, 23.868], [4.822, 9.626, 14.92], [10.405, 5.066, 17.604], [4.172, -0.087, 23.918], [6.871, 1.579, 19.795], [6.572, 1.613, 17.827], [1.768, 1.675, 21.911], [7.068, 6.244, 17.676], [1.732, -0.078, 23.864], [6.984, 6.916, 23.869], [0.603, -0.4, 19.977], [5.609, 3.416, 22.395], [0.361, 3.418, 22.393], [8.277, 5.165, 23.493], [5.149, 2.117, 15.686], [8.273, 9.902, 13.404], [5.728, 6.944, 20.215], [1.801, 8.304, 16.202], [10.303, 7.574, 15.954], [4.174, 3.415, 23.919], [5.609, -0.086, 22.396], [9.422, -0.082, 23.92], [5.986, 5.784, 15.313], [1.77, 8.666, 21.91], [3.315, 3.998, 16.536], [9.425, 3.417, 23.918], [8.603, 5.086, 19.58], [1.713, 7.312, 18.14], [9.74, 1.67, 22.103], [5.791, -0.011, 20.254], [2.11, 4.542, 19.048], [8.276, 8.664, 23.494], [9.746, 8.67, 22.105], [4.492, 1.664, 22.105], [9.948, 0.226, 18.421], [6.12, 3.431, 20.058], [7.019, 5.167, 21.909], [9.744, 5.167, 22.099], [9.547, 1.379, 16.712], [7.706, 1.958, 16.041], [7.039, 0.638, 14.626], [2.078, 2.608, 19.581], [8.274, 1.667, 23.495], [4.494, 8.664, 22.102], [7.02, 8.661, 21.912], [6.984, 3.419, 23.865], [1.734, 6.915, 23.862], [5.383, 8.754, 19.389], [1.77, 5.163, 21.906], [5.526, 8.024, 15.764], [4.846, 4.981, 18.271], [4.494, 5.164, 22.102], [0.358, -0.08, 22.395], [6.976, 3.81, 16.775], [1.192, -0.393, 16.834], [5.834, 8.87, 17.561], [3.049, 5.742, 17.646], [1.641, 8.441, 19.809], [9.426, 6.915, 23.915], [8.706, 1.077, 19.583], [0.361, 6.916, 22.39], [5.612, 6.914, 22.395], [3.025, 5.164, 23.491], [3.024, 1.666, 23.494], [4.174, 6.914, 23.919], [6.599, 5.335, 19.451], [3.025, 8.663, 23.493], [7.018, 1.665, 21.912], [6.981, -0.085, 23.865], [5.004, 3.025, 17.466], [10.426, 5.119, 19.435], [2.24, 4.12, 14.974], [1.06, 1.774, 18.157], [4.465, 1.324, 12.955], [5.15, 5.512, 13.727], [2.986, 0.509, 11.922], [0.264, 4.683, 14.508], [3.208, 8.073, 13.218], [1.758, 5.836, 15.916], [0.235, 3.409, 20.271], [0.152, 2.797, 12.874], [3.737, 7.407, 16.615], [0.378, 6.839, 20.268], [10.301, 5.766, 15.958], [4.559, 7.16, 13.827], [3.837, 2.188, 18.826], [9.021, 9.226, 17.51], [1.671, 2.339, 15.257], [5.225, 0.753, 14.65], [9.571, 9.779, 14.865], [8.743, 2.94, 14.734], [0.857, 1.324, 16.414]]}, "run_times": ["melt and quench of 2 cells with the learned potential PET-MAD, 64 runs (166 atoms): 2,433 to 7,485 s each on 4 vCPUs (AMD EPYC, Intel Xeon).", "r²SCAN relaxation, 128 runs (166 atoms): 93 to 1,123 s each on 16 vCPUs (AMD EPYC, Intel Xeon).", "HSE06 single point, 4 runs (166 atoms): 483 to 681 s each on 16 vCPUs (AMD EPYC)."]}